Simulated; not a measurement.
{"formula": "Ba2Au2In", "space_group": "Cmmm", "property": "optical response and colour of a metal", "method": {"name": "r²SCAN", "program": "dft", "known_error": "In our tests on 21 metals, its reflectance near 633 nm missed the measured one by 4 percentage points in the median, but by 19 to 28 in copper, TiN and AuAl₂, and in an earlier test by 38 in VN."}, "notes": ["The spectrum is that of independent particles, without local fields or spin–orbit coupling. The free electrons' damping isn't calculated, but taken as 0.1 eV. The transitions between bands are smeared by 0.1 eV, and their lifetimes, which would smooth peaks and dips, are left out.", "A reflectance is a flat surface's at normal incidence, and the colour is that of its mirror reflection in daylight. They and ε are means over polarisations. The film is free-standing and has that mean ε, and the sunlight is AM1.5G. The sphere is far smaller than the wavelength, and a value for a range is a mean over photon energy. The dip is the lowest clear local minimum from 390 to 750 nm, and its place is only rough.", "r²SCAN puts the filled d bands of Au too high, so any transitions from them begin too low, in a true metal by some tenths of an eV.", "The lowest plasmon is taken as the first energy at which ε₁ rises through zero with an ε₂ under 2, or under 5 if that zero is sharp. The strongest peak of energy loss can lie far higher. Over 8 eV ε₁ often grazes zero, so the plasmon can be many eV wide, and another zero could have counted. Its energy hasn't been tested against measurement."], "values": {"unscreened_plasma_energy_of_free_electrons_eV": 4.03, "least_unscreened_plasma_energy_over_polarisations_eV": 3.7, "polarisation_of_plasmon_and_onset": "along a", "lowest_plasmon_eV": 8.12, "interband_onset_eV": null, "reflectance_percent": {"450 nm": 50, "550 nm": 38, "633 nm": 44, "650 nm": 46}, "permittivity_at_633_nm": {"ε1": -1.3, "ε2": 8.7}, "dip_in_reflectance": {"wavelength_nm": 550, "reflectance_percent": 38}, "interband_ε2": {"0.5 eV": 43, "0.75 eV": 33, "1 eV": 23, "1.25 eV": 16, "1.5 eV": 12, "2 eV": 8.5, "3 eV": 6.3, "5 eV": 5.1}, "plasmonic_quality_−ε1/ε2_at_633_nm": 0.15, "colour_CIELAB": {"L*": 70, "a*": 5, "b*": -9, "C*": 11}, "sunlight_absorbed_by_an_opaque_piece_percent": 44, "daylight_through_a_10_nm_film_percent": 40, "width_of_hyperbolic_range_eV": 0.0, "absorption_of_a_small_sphere_in_water_um2_per_um3": {"400 to 700 nm": 25, "700 to 1350 nm": 10}, "mean_interband_ε2_from_800_to_2500_nm": 24}, "structure": {"cell": {"a": 4.666, "b": 15.745, "c": 4.322}, "sites": [["Ba", "4i", 0, 0.1295, 0], ["Au", "4j", 0, 0.3067, 0.5], ["In", "2c", 0.5, 0, 0.5]], "relaxed_in": "r²SCAN", "starting_structure": "a calculated one from the Alexandria database"}, "ground_state": {"method": "r²SCAN", "program": "dft", "energy_above_hull_meV_per_atom": 30, "magnetic_order": "none"}, "notes_on_the_results": {"notes": ["The free electrons' plasma energy is 4.03 eV (4.5 along a, 3.7 along b and 3.9 along c). The plasmon is given for light polarised along a, where the crystal conducts best. That polarisation's ε₁ first rises through zero at 1.89 eV, but with an ε₂ of 9.6 that is too damped to count as a plasmon. The lowest zero that is sharp, or has little loss, is the plasmon at 8.12 eV.", "Up to 8 eV, the mean ε₂ of the transitions between bands has a local peak of 14 at 2.5 eV. For light polarised along a, the ε₂ of the transitions between bands is already over 1 at 0.3 eV, the lowest energy that is looked at, so no onset is given. A clear window, in which it stays under 1 just above the plasmon, is looked for only where the plasmon lies under 5 eV.", "At 633 nm, by axis, ε is 0.83 + 9.8i along a, −2.6 + 10i along b and −2.1 + 6.2i along c. Depending on the polarisation, it reflects 40% along a, 49% along b and 43% along c, a contrast of 8 points by the unrounded values.", "Between 0.5 and 5 eV, a small sphere of it in water absorbs with its most prominent peak at 2.00 eV, where its cross-section for each volume is 24 μm² per μm³ and ε is −1.8 + 5.9i for the polarisation that absorbs most. By 5 eV that cross-section has risen further, to 82. The sphere's plasmon needs ε₁ near −3.5 and a small ε₂.", "From 2.46 eV to 5.60 eV, ε₁ is negative for one polarisation and positive for another, and that is the widest of several such stretches. But to count as hyperbolic it has to be larger in size than ε₂ in both, and no such range is 0.05 eV wide. Within that stretch it comes nearest at 4.75 eV, where ε is 0.10 + 3.3i along a, −2.7 + 5.5i along b and 2.9 + 5.9i along c."]}, "run_times": {"this_property": ["r²SCAN single point with independent-particle optics (5 atoms, 384 k-points, 192-point k-mesh for the optics, 91 bands, k·p interpolation between the k-points): 57 s on 4 vCPUs (Intel Xeon)."]}}